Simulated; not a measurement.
{"formula": "FeCoP2", "space_group": "Pmc2_1", "property": "orbital make-up of the electronic states", "method": {"name": "r²SCAN, with Löwdin's projections of the states", "program": "our DFT code", "known_error": "In our tests on 61 crystals, our DFT code and VASP agreed within 0.05 eV on a centre and 1 point on a share nine times in ten, but another choice of orbitals often changes a share by 10 to 60% of itself, and typically moves a centre by 0.1 eV, or by 0.3 for an early metal's d and 0.7 for a metal's p."}, "notes": ["Our DFT code projects the states on free atoms' orbitals, made orthogonal by Löwdin's method, and our own script averages over energy, so counts and shares are approximate.", "A shell's centre is the mean energy of the middle 80% of its filled states, over all its element's atoms, and its marks are the means around their 10% and 90% points. Its count includes its share of the bonds, so a formally empty shell has one too.", "Energies are from the Fermi level, and states are counted down to −12 eV, or −17 for P 3p. A shell may have gaps between its marks, so its centre is a mean and needn't be a level. Weight in a distant band can pull a mark far out, and the centre too.", "Densities of states are of both spins, and are converged to about 5%, except beside narrow peaks and in dips. Those at the Fermi level are averaged over about 0.1 eV, so beside a steep edge they take in its tail.", "The rest of the states lies in shells that aren't named, such as most elements' outer s, or in no orbital, as between the atoms. Most metals' empty p shells aren't projected on, so their neighbours' counts and shares take in part of that weight.", "The remaining notes are on the crystal's structure and ground state.", "r²SCAN puts the magnetic metals Cr, Fe and Co too low in energy beside many of their compounds, so one that has been made can seem unstable, most of all where that element is among its competing phases.", "r²SCAN can give a metal moments that are too large, or that the real one lacks, and can choose the wrong order."], "caution": "The crystal's structure or ground state is in some doubt; see the notes after the results.", "values": {"filled_shells": {"Fe 3d": {"electrons_per_atom": 7.1, "centre_eV": -2.47, "lower_mark_eV": -5.4, "upper_mark_eV": -0.8}, "Co 3d": {"electrons_per_atom": 8.0, "centre_eV": -2.69, "lower_mark_eV": -5.3, "upper_mark_eV": -1.1}, "P 3p": {"electrons_per_atom": 3.5, "centre_eV": -5.44, "lower_mark_eV": -9.0, "upper_mark_eV": -2.8}}, "states_at_the_fermi_level_per_eV_per_atom": 0.17, "mean_states_per_eV_per_atom_in_ranges_from_the_fermi_level": {"−1.5 to 0 eV": 0.78, "−0.3 to 0 eV": 0.19, "0 to 0.3 eV": 0.44, "0 to 1.5 eV": 0.51}, "shares_at_the_fermi_level_percent": {"Fe 3d": 37, "Co 3d": 34, "P 3p": 21, "the rest": 8}, "states_at_the_fermi_level_per_eV_per_atom_of_its_element": {"Fe 3d": 0.25, "Co 3d": 0.23, "P 3p": 0.071}}, "structure": {"cell": {"a": 3.208, "b": 5.579, "c": 5.011}, "sites": [["Fe", "2a", 0, 0.0515, 0], ["Co", "2b", 0.5, 0.4535, -0.0031], ["P", "2a", 0, 0.3249, 0.3113], ["P", "2b", 0.5, 0.1701, 0.6923]], "relaxed_in": "r²SCAN", "starting_structure": "a calculated one from the Open Quantum Materials Database"}, "ground_state": {"method": "r²SCAN", "program": "our DFT code", "energy_above_hull_meV_per_atom": 4, "magnetic_order": "ferromagnetic", "kind_of_order_is_decided_in_this_method": false}, "notes_on_the_results": {"notes": ["Within 1.5 eV of the Fermi level the density of states, per eV and atom and averaged over about 0.1 eV, is highest (1.37) at −1.30 eV. Within 1.5 eV of the Fermi level it is lowest (0.17) at −0.05 eV.", "The remaining notes are on the crystal's structure and ground state.", "The magnetic order is undecided, since the lowest states are too close to rank with confidence.", "In its magnetic order, a distortion strains the crystal by up to 0.3% and shifts atoms by up to 0.03 Å, which is averaged out in the structure that is given."]}, "run_times": {"this_property": ["Our DFT code, r²SCAN single point with density of states (8 atoms, 539 k-points, 3,120-point k-mesh for the density of states, spin-polarised): 3.1 min on 16 vCPUs (Intel Xeon)."]}}